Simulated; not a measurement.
{"title": "Diffusion of Y through Al₃Sc, by Al vacancies", "series": ["Guests in Al₃Sc, on the Al site", "Y in intermetallic compounds, on a host atom's site"], "method": "Plane-wave PAW DFT in our DFT code, in a neutral periodic cell of the ideal crystal, of fixed size, at 0 K, with no zero-point energy or spin–orbit coupling. The learned potential PET-OMat-S 1.0 proposed starting structures, and gives none of the values. r²SCAN relaxed them with quicker settings: a 2×2×2 k-mesh, a smearing of 0.2 eV, coarser grids, larger cores for a host's late metals, and plane waves that fade out around 390 eV. r²SCAN's energies are single points at those structures, on a 6×6×6 mesh (interpolated from a coarser one) with that cutoff at 390 eV and a search for lower electronic and magnetic states, and are extrapolated from a smearing of 0.1 eV to none. PBEsol, RPBE and optB86b-vdW gave single points on the coarse mesh, with spin only where r²SCAN has moments and with those structures stretched to each one's own lattice, and take r²SCAN's correction for the mesh.", "search": "The potential found 9 forms and tried 34 paths between them. r²SCAN then made 10 relaxations, screened the saddles that could matter by single points, and made 6 climbing-image elastic bands, from bent starts. No saddle's vibrations were calculated. The search allows one vacancy, within 5.3 Å of the guest, and at most one host atom on a wrong site, so it leaves out clusters of vacancies. This is diffusion through the perfect lattice, while in a real film grain boundaries are often much faster.", "definitions": "The migration barrier is the highest saddle of the lowest path found on which the guest can travel without end, over the defect's lowest form. The pair has to travel as a whole, so the vacancy must also get round the guest, or leave it and come back. A binding energy is positive where the two attract. The activation energies are the highest saddle over the lone guest on its site, with and without the cost of making the vacancy, and hold at low temperature while few guests are paired. But where a vacancy costs less than the binding energy, most guests on these sites are paired in equilibrium, so the one with equilibrium vacancies counts from the pair, and equals the migration barrier. Clusters aren't allowed for. A guest that prefers another sort of site has to pay that difference too. A removed host atom goes to a reservoir at either of two limits. Each is where the host meets that pure element (face-centred cubic Al; hexagonal close-packed Sc) or, if that comes first, where the other element's vacancies cost nothing. Each method has its own limits, which are named as in r²SCAN. These are outer bounds, which ignore antisites, the host's other compounds and any that the guest would form. A relaxation volume is by how much the defect would swell a free crystal, and directions are on the conventional cell's three axes.", "known_errors": "Against measurements, the main method's activation energies with equilibrium vacancies, taken at a pure element's chemical potential or midway between the two and not at these records' narrower limits, were 51% off on average (2.25 eV, and at worst 101% too high, for Mo in MoSi₂) for 10 cases in TiC, ZrC, NbC, NiAl, MoSi₂, TiSi₂, CoSi₂ and TiN, and 9 were too high. That misses our mark for the values. The other functionals erred alike. The cell's size and the search's limits explain a part. The rest, which wasn't tested, is probably that real samples are off stoichiometry, and diffuse by clusters of defects or along boundaries. So diffusion in a real film may be many decades faster. The barrier wasn't checked apart from the other terms. In tests, a final mesh 1.6 times as dense moved 9 barriers by 0.01 eV on average (0.4% of their size, and 0.03 eV at most), and 21 vacancies' formation energies by 0.03 eV on average (1.4% of their size, and 0.13 eV at most). Cells of twice the size moved 14 barriers by 0.09 eV on average (3.0% of their size, and 0.39 eV at most), and 12 vacancies' formation energies by 0.07 eV on average (2.3% of their size, and 0.29 eV at most). VASP in our DFT code's place moved 7 barriers by 0.01 eV on average (0.3% of their size, and 0.02 eV at most), and 4 vacancies' formation energies by 0.01 eV on average (0.3% of their size, and 0.02 eV at most). The search can miss a lower path or form. Of 53 routes that a test searched again, twice as hard and with other potentials, 4 ended with a saddle or a resting form over 0.1 eV lower, and 2 with one that much higher, by up to 23% of the barrier. Binding energies are less sure in proportion. The denser mesh moved 7 of them by 0.03 eV on average (9% of their size, and 0.06 eV at most), and the larger cells moved 10 by 0.04 eV (10%, and 0.14 eV at most).", "doubts": ["Some of these results are doubtful; see the notes after them."], "host": {"name": "Al₃Sc", "structure": "Cu₃Au type", "space_group": "Pm-3m (221)", "r²SCAN lattice constants, Å": [4.087, 4.087, 4.087], "r²SCAN bulk modulus, GPa": 94, "supercell": "108 sites, at least 12.26 Å from their images", "formation energy, eV per atom": {"r²SCAN": -0.49, "PBEsol": -0.47, "RPBE": -0.44, "optB86b-vdW": -0.48}, "r²SCAN mean Bader charges, e": {"Al": -0.42, "Sc": 1.25}, "r²SCAN chemical potentials, in eV from the pure elements'": {"Al-rich": {"Al": 0.0, "Sc": -1.97}, "Sc-rich": {"Al": -0.66, "Sc": 0.0}}}, "values": {"migration barrier, eV": {"r²SCAN": 1.76, "PBEsol": 1.59, "RPBE": 1.56, "optB86b-vdW": 1.54}, "vacancy's formation energy, eV": {"against pure Al": {"r²SCAN": 1.51, "PBEsol": 1.57, "RPBE": 1.35, "optB86b-vdW": 1.45}, "Al-rich": {"r²SCAN": 1.51, "PBEsol": 1.57, "RPBE": 1.35, "optB86b-vdW": 1.45}, "Sc-rich": {"r²SCAN": 0.86, "PBEsol": 0.94, "RPBE": 0.76, "optB86b-vdW": 0.81}}, "activation energy with equilibrium vacancies, eV": {"Al-rich": {"PBEsol": 2.44, "RPBE": 2.19, "optB86b-vdW": 2.28}, "Sc-rich": {"PBEsol": 1.81, "RPBE": 1.61, "optB86b-vdW": 1.64}}, "r²SCAN binding energy of a pair 5.01 Å apart, partly with the quicker settings, eV": -0.02, "the path's highest hop that moves the guest": {"in which": "an atom of Al moves 2.9 Å", "its top over the lowest pair, eV": {"r²SCAN": 1.76, "PBEsol": 1.59, "RPBE": 1.56, "optB86b-vdW": 1.54}}, "directions": "That barrier is for travel in all three dimensions."}, "rates": {"about": "Each is log₁₀ of a rate in s⁻¹, as ν exp(−E/kT) with that functional's energy. ν is 5.8 THz, the frequency in a sine-shaped well of the limiting hop's r²SCAN height, length and mass. That leaves out the entropy and the number of equivalent hops, which can add two or more decades, and an error of 0.1 eV is 0.75 decades at 400 °C.", "one pair's passages over the highest saddle": {"100 °C": {"r²SCAN": -11.1, "PBEsol": -8.7, "RPBE": -8.3, "optB86b-vdW": -8.1}, "400 °C": {"r²SCAN": -0.4, "PBEsol": 0.9, "RPBE": 1.1, "optB86b-vdW": 1.2}, "800 °C": {"r²SCAN": 4.5, "PBEsol": 5.3, "RPBE": 5.5, "optB86b-vdW": 5.5}}}, "the lowest form, in r²SCAN": {"form": "The guest is on a site of Sc, 0.08 Å from its centre. Empty or shared site: Al (2.8 Å from the guest). An atom of Sc (3.0 Å from the guest) stands on a site of Al.", "guest's nearest atoms' distances, Å": {"Al": [2.88, 2.91, 2.91, 2.93, 2.93, 2.95, 2.95, 2.98, 2.99, 2.99], "Sc": [2.96]}, "guest's Bader charge, e": 1.18, "guest's Bader volume, Å³": 16.0, "guest's moment, μB": 0.03, "relaxation volume, Å³": 18.6, "atoms around the guest (x y z from it, Å)": "Al 2.07 0.00 -2.01; Al 0.00 -2.10 -2.02; Al 0.00 2.10 -2.02; Al 2.07 -2.08 0.08; Al 2.07 2.08 0.08; Al -2.10 -2.07 0.05; Al -2.10 2.07 0.04; Sc -2.07 0.00 2.12; Al 2.06 0.00 2.15; Al 0.01 -2.07 2.15; Al 0.01 2.07 2.15"}, "the highest saddle, in r²SCAN": {"on a hop in which": "an atom of Al moves 2.9 Å", "that atom's nearest atoms' distances, Å": {"Al": [2.63, 2.63, 3.14, 3.29, 3.33], "Sc": [2.71, 2.71], "Y": [2.94]}, "guest's nearest atoms' distances, Å": {"Al": [2.93, 2.94, 2.97, 2.97, 2.98, 3.02, 3.02, 3.05], "Sc": [2.99, 2.99, 3.06, 3.06]}, "guest's Bader charge, e": 1.07, "guest's Bader volume, Å³": 16.7, "guest's moment, μB": 0.0, "relaxation volume, Å³": 21.5, "atoms around the guest (x y z from it, Å)": "Al 0.00 -2.20 1.93; Al 0.00 1.02 2.76; Al 2.25 -0.06 1.94; Al -2.25 -0.06 1.94; Al 0.00 2.03 -2.18; Sc 2.17 2.06 -0.15; Sc -2.17 2.06 -0.15; Al -2.08 -0.06 -2.19; Al 2.08 -0.06 -2.19; Al 0.00 -2.13 -2.18; Sc -2.13 -2.19 -0.13; Sc 2.13 -2.19 -0.13"}, "path": {"about": "Energies here are r²SCAN's with the quicker settings, over form A, which is the lowest with the final ones. These hops can be repeated without end, and each round advances the guest by 2.36 Å along [1 1 -1] on average.", "forms": {"A": {"energy, eV": 0.0, "form": "The guest is on a site of Sc, 0.08 Å from its centre. Empty or shared site: Al (2.8 Å from the guest). An atom of Sc (3.0 Å from the guest) stands on a site of Al."}, "B": {"energy, eV": 0.13, "form": "The guest lies off the sites, 1.09 Å from the nearest. Empty sites: Al (1.1 Å from the guest), Al (1.8 Å from the guest)."}, "C": {"energy, eV": 0.72, "form": "The guest is on a site of Al, 0.16 Å from its centre. Empty site: Al (3.9 Å from the guest)."}, "D": {"energy, eV": 0.72, "form": "The guest is on a site of Al, 0.01 Å from its centre. Empty site: Al (4.1 Å from the guest)."}}, "hops": [{"from": "B", "to": "C", "in which": "an atom of Al moves 2.9 Å", "top, eV": 1.72}, {"from": "C", "to": "B", "in which": "an atom of Al moves 2.9 Å", "top, eV": 1.72}, {"from": "B", "to": "D", "in which": "an atom of Al moves 2.66 Å and the guest moves 1.08 Å", "top, eV": 1.09}, {"from": "D", "to": "B", "in which": "an atom of Al moves 2.66 Å and the guest moves 1.08 Å", "top, eV": 1.09}, {"from": "B", "to": "B", "in which": "the guest moves 0.73 Å", "top, eV": 0.14}]}, "notes_on_the_results": {"doubts": ["The host's atoms are arranged otherwise in the lowest pair than round the lone vacancy. The other methods take r²SCAN's choice for each, which may itself make their binding energies differ."]}, "run_times": ["r²SCAN relaxation of the perfect supercell, in our DFT code (108 atoms): 33 s on 16 vCPUs (AMD EPYC).", "r²SCAN single points at the full cutoff, on the fine mesh with a search for lower electronic states, and on the coarse mesh, in our DFT code, 2 runs (107 to 108 atoms): 407 to 453 s each on 16 vCPUs (AMD EPYC).", "single points in PBEsol, RPBE, optB86b-vdW, in our DFT code, 2 runs (107 to 108 atoms): 71 to 81 s each on 8 vCPUs (AMD EPYC).", "relaxations of a reference crystal or molecule in each functional, in our DFT code, 8 runs (1 to 4 atoms): 5 to 22 s each on 8 vCPUs (AMD EPYC, Intel Xeon).", "a search for forms and paths with the learned potential PET-OMat-S 1.0, which only proposes structures (107 atoms): 192 s on 8 vCPUs (Intel Xeon).", "a stretch of the search for the lowest path, which is many r²SCAN relaxations and elastic bands, in our DFT code (107 atoms): 85 s on one H100.", "r²SCAN single points at the full cutoff, on the fine mesh with a search for lower electronic states, and on the coarse mesh, in our DFT code, 5 runs (107 to 108 atoms): 28 to 48 s each on one H100.", "single points in PBEsol, RPBE, optB86b-vdW, in our DFT code, 2 runs (107 to 108 atoms): 9 to 39 s each on one H100.", "a search for single sites' forms with the learned potential PET-OMat-S 1.0, which only proposes structures, 2 runs (107 to 108 atoms): 50 to 114 s each on 4 vCPUs (Intel Xeon).", "r²SCAN relaxations of one site, in our DFT code, 2 runs (107 to 108 atoms): 38 to 89 s each on 8 vCPUs (AMD EPYC)."]}